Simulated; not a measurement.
{"material": "amorphous Al₆₉Zr₁₆Ti₁₀Hf₅ oxide", "family": "amorphous high-κ oxides", "design": {"base": "Al", "second": "Zr", "second_percent": 16, "third": "Hf", "third_percent": 5, "fourth": "Ti", "fourth_percent": 10, "nitrogen": 0}, "nominal_atomic_percent": {"Al": 25.99, "Hf": 1.88, "O": 62.34, "Ti": 3.77, "Zr": 6.03}, "method": "One cell of this glass, which learned potentials quenched from the melt and DFT then relaxed. One cell's values scatter about the glass's. Springs kept the hot anions from pairing. So fast a quench leaves more disorder than a real glass has, and the composition may really crystallise or unmix. VASP then calculated the cells in r²SCAN+rVV10 at one k-point, without spin. A cell counts as relaxed if no force is over 0.15 eV/Å. A learned potential proposes how the ions follow a strain or a field, and directions in which it slides are pinned. That can leave one cell's modulus a fifth too high. The moduli are Voigt's averages, an upper bound. Neighbours are counted within 1.32 times the cation's usual distance to its three nearest anions, and their means are over the cations. The mean bond length averages each kind of bond's median. The formation energy is from the elements' crystals and molecules, whose runs had their own cutoff and k-meshes, with no correction. The electrons' responses are plain r²SCAN's. The spectrum is of independent electrons on a finer mesh, with the empty bands raised by HSE06's shift. Tauc's line is fitted where α is 30,000 to 200,000 per cm, and no gap is given where it ends well below the cells' lowest transitions. The index is at 633 nm, from ε∞ in a finite field, with that spectrum's dispersion.", "check_against_measurements": {"summary": "Against measurements on dense films and bulk glasses of oxides and oxynitrides, this method's mean error, and its root-mean-square error in a change, were: density 1% low and 5% (45 cases); Young's modulus 18% low and 21% (29 cases); index 1% high and 3% (34 cases); dielectric constant κ 3% low and 37% (76 cases); Tauc gap 13% low and 23% (31 cases, and 1 with no value). Over amorphous materials of all sorts, they were 1% high and 2% for 50 bond lengths, and 1% high and 13% for 53 coordination numbers. No formation energy or thermal conductivity was compared.", "properties": {"density": {"bar": "met", "least_change_taken_as_resolved": "12%"}, "Young's modulus": {"bar": "missed, with an error in a change of 21% (23% among films), against a bar of 11% and 64% for predicting no change", "least_change_taken_as_resolved": "26%"}, "refractive index": {"bar": "missed, with an error in a change of 4.1% among films, against a bar of 3.5% and 19% for predicting no change", "least_change_taken_as_resolved": "7%"}, "dielectric constant κ": {"bar": "missed, with an error in a change of 37% (45% among films), against a bar of 15% and 90% for predicting no change", "least_change_taken_as_resolved": "57%"}, "Tauc gap": {"bar": "missed, with an error in a change of 23%, against a bar of 9% and 39% for predicting no change", "least_change_taken_as_resolved": "26%"}, "mean bond length": {"bar": "missed, with an error in a change of 2.7% among films, against a bar of 2% and 22% for predicting no change", "least_change_taken_as_resolved": "4%"}, "mean coordination number": {"bar": "missed, with an error in a change of 13% (15% among films), against a bar of 10% and 69% for predicting no change", "least_change_taken_as_resolved": "17%"}}}, "atoms_in_the_cell": {"Al": 26, "Hf": 2, "O": 61, "Ti": 3, "Zr": 6}, "density_g_per_cm3": 4.258, "youngs_modulus_gpa": 173.611, "mean_coordination": 5.108, "mean_bond_length_angstrom": 1.91, "formation_energy_ev_per_atom": -3.341, "static_dielectric_constant": 13.198, "refractive_index": 1.889, "tauc_gap_ev": 4.361, "bulk_modulus_gpa": 133.695, "shear_modulus_gpa": 67.628, "electronic_dielectric_constant": 3.479, "hse06_gap_between_levels_at_gamma_ev": 4.085, "failures": [], "structure_from_the_learned_potential": {"cubic_cell_side_angstrom": 10.209, "positions_angstrom": {"Al": [[9.662, 10.102, 7.442], [8.819, 9.394, 4.571], [1.946, 6.555, 7.087], [6.14, 9.926, 3.099], [3.283, 6.457, 9.752], [1.426, 8.416, 9.638], [3.976, 8.491, 7.63], [10.123, 6.679, 4.244], [9.755, 7.243, 8.313], [8.805, 1.467, 2.661], [3.348, 8.998, 2.041], [1.882, 8.785, 4.928], [6.726, 3.733, 1.025], [7.742, 0.935, 9.73], [3.595, 4.12, 7.875], [1.102, 3.71, 2.449], [6.895, 8.737, 8.729], [8.332, 4.127, 3.358], [4.032, 0.426, 5.453], [2.54, 4.66, 4.85], [5.619, 5.095, 4.563], [9.267, 4.957, 6.356], [3.522, 4.433, 1.021], [1.829, 6.821, 2.48], [6.667, 2.122, 5.017], [5.25, 1.071, 0.301]], "Hf": [[9.365, 8.903, 1.502], [2.654, 0.974, 8.321]], "O": [[5.471, 1.096, 2.085], [6.203, 10.107, 9.678], [7.34, 5.258, 2.107], [5.085, 8.817, 1.972], [5.897, 6.007, 6.072], [3.597, 1.279, 10.073], [1.713, 3.236, 4.162], [2.57, 8.199, 3.393], [0.037, 7.201, 2.505], [1.76, 6.782, 8.821], [8.664, 2.301, 8.907], [3.102, 4.592, 9.511], [0.13, 6.267, 6.902], [4.093, 4.323, 4.14], [9.795, 4.608, 2.296], [2.919, 0.502, 2.316], [7.864, 4.654, 7.34], [2.521, 7.753, 0.913], [10.009, 4.642, 9.47], [2.717, 5.043, 6.573], [4.133, 6.709, 8.209], [8.022, 8.4, 5.803], [0.397, 8.76, 8.011], [4.065, 0.052, 7.12], [0.07, 3.522, 6.697], [6.001, 7.495, 9.735], [5.64, 6.593, 3.648], [9.408, 0.401, 5.769], [7.341, 0.876, 3.939], [0.862, 9.806, 0.549], [1.552, 5.996, 4.268], [4.858, 1.83, 4.798], [6.792, 3.781, 4.384], [6.441, 2.331, 9.954], [9.678, 10.097, 3.151], [5.083, 9.48, 4.582], [7.238, 4.854, 9.878], [3.113, 2.565, 7.297], [2.091, 5.211, 1.853], [6.878, 2.109, 6.761], [7.963, 7.539, 1.049], [1.312, 2.181, 9.658], [9.262, 2.623, 4.198], [2.896, 9.147, 8.921], [0.708, 1.189, 7.51], [10.055, 7.476, 10.129], [8.284, 9.938, 8.509], [4.434, 6.008, 0.889], [8.353, 0.432, 1.098], [5.359, 4.161, 8.026], [0.337, 2.06, 1.993], [7.861, 2.861, 2.057], [8.952, 5.429, 4.678], [2.243, 0.34, 5.109], [2.729, 7.96, 6.293], [7.414, 8.65, 3.34], [0.186, 8.292, 4.894], [8.014, 7.241, 8.29], [5.788, 8.355, 7.305], [5.02, 3.603, 1.605], [2.61, 2.957, 1.688]], "Ti": [[1.671, 1.26, 1.068], [0.072, 3.07, 8.64], [6.989, 3.237, 8.118]], "Zr": [[6.239, 6.124, 8.204], [6.081, 7.025, 1.628], [4.115, 2.349, 2.951], [6.275, 7.881, 5.244], [0.525, 1.925, 5.418], [9.004, 5.719, 0.748]]}}, "structure_relaxed_by_dft": {"cubic_cell_side_angstrom": 10.205, "positions_angstrom": {"Al": [[9.653, 10.084, 7.43], [8.836, 9.389, 4.572], [1.958, 6.552, 7.082], [6.152, 9.927, 3.092], [3.261, 6.452, 9.746], [1.414, 8.421, 9.637], [3.987, 8.49, 7.631], [10.121, 6.683, 4.261], [9.767, 7.214, 8.318], [8.801, 1.47, 2.668], [3.357, 8.993, 2.042], [1.893, 8.788, 4.926], [6.72, 3.726, 1.024], [7.737, 0.934, 9.732], [3.587, 4.103, 7.864], [1.095, 3.712, 2.45], [6.902, 8.73, 8.734], [8.331, 4.128, 3.357], [4.045, 0.438, 5.457], [2.544, 4.657, 4.848], [5.618, 5.104, 4.563], [9.265, 4.947, 6.354], [3.506, 4.419, 1.01], [1.827, 6.818, 2.481], [6.674, 2.127, 5.008], [5.239, 1.065, 0.299]], "Hf": [[9.358, 8.901, 1.515], [2.646, 0.964, 8.312]], "O": [[5.466, 1.089, 2.081], [6.198, 10.1, 9.679], [7.328, 5.251, 2.103], [5.095, 8.806, 1.978], [5.897, 6.01, 6.074], [3.582, 1.28, 10.07], [1.712, 3.234, 4.163], [2.582, 8.191, 3.395], [0.036, 7.209, 2.519], [1.739, 6.781, 8.815], [8.658, 2.301, 8.91], [3.082, 4.579, 9.492], [0.14, 6.255, 6.89], [4.096, 4.326, 4.132], [9.789, 4.615, 2.295], [2.912, 0.494, 2.314], [7.862, 4.637, 7.336], [2.513, 7.759, 0.916], [9.992, 4.67, 9.445], [2.718, 5.037, 6.57], [4.121, 6.711, 8.205], [8.043, 8.393, 5.817], [0.387, 8.748, 8.014], [4.078, 0.052, 7.123], [0.068, 3.514, 6.701], [5.989, 7.493, 9.728], [5.666, 6.602, 3.648], [9.392, 0.412, 5.767], [7.339, 0.893, 3.923], [0.854, 9.81, 0.544], [1.551, 5.989, 4.264], [4.864, 1.839, 4.794], [6.793, 3.79, 4.387], [6.434, 2.327, 9.951], [9.696, 10.108, 3.158], [5.095, 9.488, 4.581], [7.225, 4.851, 9.878], [3.109, 2.551, 7.27], [2.083, 5.21, 1.844], [6.874, 2.095, 6.756], [7.951, 7.542, 1.053], [1.299, 2.178, 9.644], [9.259, 2.637, 4.196], [2.886, 9.146, 8.911], [0.711, 1.168, 7.504], [10.05, 7.477, 10.139], [8.284, 9.934, 8.513], [4.41, 5.995, 0.879], [8.347, 0.432, 1.107], [5.35, 4.151, 8.028], [0.329, 2.073, 1.985], [7.859, 2.864, 2.053], [8.947, 5.429, 4.679], [2.255, 0.344, 5.111], [2.734, 7.96, 6.293], [7.451, 8.67, 3.354], [0.201, 8.299, 4.896], [8.021, 7.218, 8.306], [5.797, 8.349, 7.306], [5.008, 3.592, 1.591], [2.601, 2.953, 1.689]], "Ti": [[1.664, 1.262, 1.067], [0.064, 3.084, 8.64], [6.983, 3.226, 8.109]], "Zr": [[6.234, 6.114, 8.198], [6.066, 7.003, 1.604], [4.113, 2.345, 2.95], [6.29, 7.887, 5.243], [0.528, 1.92, 5.42], [8.992, 5.728, 0.751]]}}, "run_times": ["melt and quench on the learned potential PET-MAD-S 1.6 (with VASP's single points, to correct its pressure), 6 runs (98 to 101 atoms): 6,906 to 7,169 s each on 4 vCPUs (AMD EPYC).", "r²SCAN+rVV10 relaxation in VASP, 6 runs (98 to 101 atoms): 237 to 1,777 s each on 16 vCPUs (AMD EPYC, Intel Xeon).", "r²SCAN response to a field in VASP, 4 runs (98 to 101 atoms): 913 to 1,598 s each on 16 vCPUs (AMD EPYC).", "r²SCAN+rVV10 force constants in VASP, 4 runs (98 to 101 atoms): 616 to 815 s each on 16 vCPUs (AMD EPYC).", "r²SCAN+rVV10 elastic constants in VASP, 6 runs (98 to 101 atoms): 742 to 9,759 s each on 16 vCPUs (AMD EPYC, Intel Xeon).", "HSE06 levels in VASP, 4 runs (98 to 101 atoms): 131 to 188 s each on 16 vCPUs (AMD EPYC).", "r²SCAN optical spectrum in VASP, 4 runs (98 to 101 atoms): 466 to 999 s each on 16 vCPUs (AMD EPYC, Intel Xeon)."]}